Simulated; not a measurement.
{"series": "Core levels after a step on hydroxylated monoclinic ZrO₂(-111), with 4.5 bridging OH per nm²: a precursor of Zr binds at O–H and loses NMe₂ as HNMe₂", "what_changes": "the rest of the precursor", "about": "These values are gathered from the members' own records, and the series may have further members that aren't given here. A pair of members is compared in the methods that have both. The methods disagree on it if two put it in opposite orders, each by more than any stated margin, and it's otherwise too close to tell if one is within that margin. Signs are counted likewise. A percentage is null where the mean size is within the margin. Agreement between methods doesn't show that they're right.", "quantities": [{"quantity": "Zr 3d5/2 binding energy from the clean face's vacuum level, in eV", "methods_and_checks": ["Plane-wave PAW DFT in VASP 6.6.1, as the difference of total energies with and without a core hole, corrected on a surface for the hole's periodic images. Each functional takes the same structure, which r²SCAN+rVV10 in our DFT code relaxed, mostly from a learned potential's proposal. Each element's binding energies are tied to one measured line, so the functionals' agreement on their size shows little, and it's their changes between members that test them. The runs have a frozen core, and on our test molecules r²SCAN's 2p shifts of Al, Si, P and S were on average 6 to 7% larger than all-electron PySCF's, by up to 0.6 eV, and some metals' were off by as large a share or more. A small shift whose initial- and final-state parts nearly cancel can be off by a larger one. A member with unlike atoms of an element gives the sort that its note names. Unless the quantity names an element, that atom can be of another element from one member to the next, as the one that binds comes first. Outside metals each face has its own zero, its vacuum level, so a change of binding energy between faces includes that of their potentials, and spectra wouldn't show it as it stands. Members can differ in their site and coverage, and their own records have the known errors."], "members": [{"member": "Zr(NMe₂)₄", "note": "3d5/2 of Zr in C6H18N3Zr, bonded to 3 N, and to 2 O of the surface; its sort is unchecked against measurements", "r²SCAN": 185.26, "HSE06": 185.26, "PBEsol": 184.99}, {"member": "ZrCp(NMe₂)₃", "note": "3d5/2 of Zr in C9H17N2Zr, bonded to 2 N and 5 C, and to 2 O of the surface; its sort is unchecked against measurements", "r²SCAN": 185.68, "HSE06": 185.63, "PBEsol": 185.42}], "agreement": {"margin": 0.1, "all methods": {"on_each_member's_sign": {"agree": 2, "disagree": 0}, "on_each_pair's_order": {"agree": 1, "disagree": 0}}, "HSE06 against r²SCAN": {"on_each_member's_sign": {"agree": 2, "disagree": 0}, "on_each_pair's_order": {"agree": 1, "disagree": 0}, "mean_difference": -0.025, "mean_absolute_difference_as_percent_of_the_mean_size": 0.0, "mean_absolute_difference_in_changes_between_members_as_percent_of_their_mean_size": 11.9}, "PBEsol against r²SCAN": {"on_each_member's_sign": {"agree": 2, "disagree": 0}, "on_each_pair's_order": {"agree": 1, "disagree": 0}, "mean_difference": -0.265, "mean_absolute_difference_as_percent_of_the_mean_size": 0.1, "mean_absolute_difference_in_changes_between_members_as_percent_of_their_mean_size": 2.4}}}, {"quantity": "N 1s binding energy from the clean face's vacuum level, in eV", "methods_and_checks": ["Plane-wave PAW DFT in VASP 6.6.1, as the difference of total energies with and without a core hole, corrected on a surface for the hole's periodic images. Each functional takes the same structure, which r²SCAN+rVV10 in our DFT code relaxed, mostly from a learned potential's proposal. Each element's binding energies are tied to one measured line, so the functionals' agreement on their size shows little, and it's their changes between members that test them. The runs have a frozen core, and on our test molecules r²SCAN's 2p shifts of Al, Si, P and S were on average 6 to 7% larger than all-electron PySCF's, by up to 0.6 eV, and some metals' were off by as large a share or more. A small shift whose initial- and final-state parts nearly cancel can be off by a larger one. A member with unlike atoms of an element gives the sort that its note names. Unless the quantity names an element, that atom can be of another element from one member to the next, as the one that binds comes first. Outside metals each face has its own zero, its vacuum level, so a change of binding energy between faces includes that of their potentials, and spectra wouldn't show it as it stands. Members can differ in their site and coverage, and their own records have the known errors."], "members": [{"member": "Zr(NMe₂)₄", "note": "1s of N in C6H18N3Zr, bonded to 2 C and Zr, and to Zr of the surface; its sort is unchecked against measurements", "r²SCAN": 402.61, "HSE06": 402.7, "PBEsol": 402.78}, {"member": "ZrCp(NMe₂)₃", "note": "1s of N in C9H17N2Zr, bonded to 2 C and Zr, and to Zr of the surface; its sort is unchecked against measurements", "r²SCAN": 402.61, "HSE06": 402.69, "PBEsol": 402.8}], "agreement": {"margin": 0.1, "all methods": {"on_each_member's_sign": {"agree": 2, "disagree": 0}, "on_each_pair's_order": {"agree": 0, "disagree": 0, "too_close_to_tell": 1}}, "HSE06 against r²SCAN": {"on_each_member's_sign": {"agree": 2, "disagree": 0}, "on_each_pair's_order": {"agree": 0, "disagree": 0, "too_close_to_tell": 1}, "mean_difference": 0.085, "mean_absolute_difference_as_percent_of_the_mean_size": 0.0, "mean_absolute_difference_in_changes_between_members_as_percent_of_their_mean_size": null}, "PBEsol against r²SCAN": {"on_each_member's_sign": {"agree": 2, "disagree": 0}, "on_each_pair's_order": {"agree": 0, "disagree": 0, "too_close_to_tell": 1}, "mean_difference": 0.18, "mean_absolute_difference_as_percent_of_the_mean_size": 0.0, "mean_absolute_difference_in_changes_between_members_as_percent_of_their_mean_size": null}}}, {"quantity": "C 1s binding energy from the clean face's vacuum level, in eV", "methods_and_checks": ["Plane-wave PAW DFT in VASP 6.6.1, as the difference of total energies with and without a core hole, corrected on a surface for the hole's periodic images. Each functional takes the same structure, which r²SCAN+rVV10 in our DFT code relaxed, mostly from a learned potential's proposal. Each element's binding energies are tied to one measured line, so the functionals' agreement on their size shows little, and it's their changes between members that test them. The runs have a frozen core, and on our test molecules r²SCAN's 2p shifts of Al, Si, P and S were on average 6 to 7% larger than all-electron PySCF's, by up to 0.6 eV, and some metals' were off by as large a share or more. A small shift whose initial- and final-state parts nearly cancel can be off by a larger one. A member with unlike atoms of an element gives the sort that its note names. Unless the quantity names an element, that atom can be of another element from one member to the next, as the one that binds comes first. Outside metals each face has its own zero, its vacuum level, so a change of binding energy between faces includes that of their potentials, and spectra wouldn't show it as it stands. Members can differ in their site and coverage, and their own records have the known errors."], "members": [{"member": "Zr(NMe₂)₄", "note": "1s of C in C6H18N3Zr, bonded to 3 H and N; its sort is unchecked against measurements", "r²SCAN": 290.1, "HSE06": 290.13, "PBEsol": 290.05}, {"member": "ZrCp(NMe₂)₃", "note": "1s of C in C9H17N2Zr, bonded to 3 H and N; its sort is unchecked against measurements", "r²SCAN": 290.01, "HSE06": 290.05, "PBEsol": 289.97}], "agreement": {"margin": 0.1, "all methods": {"on_each_member's_sign": {"agree": 2, "disagree": 0}, "on_each_pair's_order": {"agree": 0, "disagree": 0, "too_close_to_tell": 1}}, "HSE06 against r²SCAN": {"on_each_member's_sign": {"agree": 2, "disagree": 0}, "on_each_pair's_order": {"agree": 0, "disagree": 0, "too_close_to_tell": 1}, "mean_difference": 0.035, "mean_absolute_difference_as_percent_of_the_mean_size": 0.0, "mean_absolute_difference_in_changes_between_members_as_percent_of_their_mean_size": null}, "PBEsol against r²SCAN": {"on_each_member's_sign": {"agree": 2, "disagree": 0}, "on_each_pair's_order": {"agree": 0, "disagree": 0, "too_close_to_tell": 1}, "mean_difference": -0.045, "mean_absolute_difference_as_percent_of_the_mean_size": 0.0, "mean_absolute_difference_in_changes_between_members_as_percent_of_their_mean_size": null}}}, {"quantity": "shift from the substrate's own line, of a surface atom that the species has changed, in eV", "methods_and_checks": ["Plane-wave PAW DFT in VASP 6.6.1, as the difference of total energies with and without a core hole, corrected on a surface for the hole's periodic images. Each functional takes the same structure, which r²SCAN+rVV10 in our DFT code relaxed, mostly from a learned potential's proposal. Each element's binding energies are tied to one measured line, so the functionals' agreement on their size shows little, and it's their changes between members that test them. The runs have a frozen core, and on our test molecules r²SCAN's 2p shifts of Al, Si, P and S were on average 6 to 7% larger than all-electron PySCF's, by up to 0.6 eV, and some metals' were off by as large a share or more. A small shift whose initial- and final-state parts nearly cancel can be off by a larger one. A member with unlike atoms of an element gives the sort that its note names. Unless the quantity names an element, that atom can be of another element from one member to the next, as the one that binds comes first. Outside metals each face has its own zero, its vacuum level, so a change of binding energy between faces includes that of their potentials, and spectra wouldn't show it as it stands. Members can differ in their site and coverage, and their own records have the known errors."], "members": [{"member": "Zr(NMe₂)₄", "note": "3d5/2 of surface Zr bonded to 6 O, and to N of the species; its sort is unchecked against measurements", "r²SCAN": -0.09, "HSE06": -0.07, "PBEsol": -0.09}, {"member": "ZrCp(NMe₂)₃", "note": "3d5/2 of surface Zr bonded to 6 O, and to N of the species; its sort is unchecked against measurements", "r²SCAN": -0.06, "HSE06": -0.05, "PBEsol": -0.06}], "agreement": {"margin": 0.1, "all methods": {"on_each_member's_sign": {"agree": 0, "disagree": 0, "too_close_to_tell": 2}, "on_each_pair's_order": {"agree": 0, "disagree": 0, "too_close_to_tell": 1}}, "HSE06 against r²SCAN": {"on_each_member's_sign": {"agree": 0, "disagree": 0, "too_close_to_tell": 2}, "on_each_pair's_order": {"agree": 0, "disagree": 0, "too_close_to_tell": 1}, "mean_difference": 0.015, "mean_absolute_difference_as_percent_of_the_mean_size": null, "mean_absolute_difference_in_changes_between_members_as_percent_of_their_mean_size": null}, "PBEsol against r²SCAN": {"on_each_member's_sign": {"agree": 0, "disagree": 0, "too_close_to_tell": 2}, "on_each_pair's_order": {"agree": 0, "disagree": 0, "too_close_to_tell": 1}, "mean_difference": 0.0, "mean_absolute_difference_as_percent_of_the_mean_size": null, "mean_absolute_difference_in_changes_between_members_as_percent_of_their_mean_size": null}}}]}